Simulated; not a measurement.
{"step": "Ni(CH3N(CH3)CH2CHN(CH3)CH3)* → Ni* + CH3N(CH3)CH2CHN(CH3)CH3*", "face": "NiSi₂(111)", "about": "Part of a network of reactions for the thermal atomic layer deposition of NiSi2 on itself. The slab was cut from the crystal at rev-vdW-DF2's lattice (a = 5.437 Å), and is 10.9 Å thick, with its lowest 50% of atoms held and Si outermost. In rev-vdW-DF2 it had the lowest surface energy of 18 endings of 9 low-index faces that aren't polar, each in its smallest cell, at chemical potentials midway between those of the film's equilibria with its two neighbouring solids. In rev-vdW-DF2's tests of this slab with Cl, CO and an adatom, a finer k-mesh than the energies' moved an energy of adsorption by up to 0.02 eV (2.5%), a wider cell (where the site was the same) by 0.009 eV (1.1%), and more held layers by 0.01 eV (1.2%), where the percentages are of those energies' mean size.", "method": "Plane-wave PAW DFT in our DFT code. rev-vdW-DF2 made the structures and vibrations, from starts that learned potentials proposed, and r²SCAN+rVV10, optB88-vdW and RPBE are single points on those structures. optB88-vdW is close kin to rev-vdW-DF2, so their agreement shows little, and RPBE has no dispersion, so it binds large fragments too weakly. A star marks what is adsorbed. Each fragment is alone in its cell on a clean face, where a film that grows is crowded and rough. Energies are electronic, with no zero-point energy unless they say so. The slab is Ni36Si72, with its lowest 54 atoms held, in a cell of 1.15 nm² by 30 Å, with a dipole correction. Its k-mesh is 2×2 shifted for structures and 3×3 shifted for energies, which are extrapolated from a Gaussian smearing of 0.2 eV. Each energy had a search for lower electronic states. rev-vdW-DF2's also tested for a magnet, and the other methods have spin only where it found one. Wavenumbers are with the slab held still, so by the reduced mass the stretch of a bond to one of its atoms is too low, by up to about half where that atom is much the lighter. Reactants and products are each at their lowest found, and apart, from runs that aren't among those timed here. Atoms count as bonded within 1.22 times the sum of their covalent radii plus 0.1 Å, and hollows of different stacking aren't told apart.", "search": "The learned potential PET-MAD began 32 scans, and refined the lowest, which it also tried at 24 other places. Another learned potential climbed from 32 copies of the lowest tops. DFT tried 1 of the lowest paths, and a lower one may exist. Moves between sites and conformers are taken to be faster than the step. One calculator jumped between all these structures, which is the likely cause of any warning on its trajectory's energy.", "known_errors": ["Against 15 barriers of small molecules on Ru, Rh, Ir and NiAl, derived from measurements (three are those of functionals that match molecular beams, one of them RPBE), the mean absolute error was 0.41 eV (46% of the mean size) in rev-vdW-DF2, 0.50 (55%) in r²SCAN+rVV10, 0.35 (39%) in optB88-vdW and 0.16 (18%) in RPBE. On average rev-vdW-DF2 put the 7 from the gas 0.56 eV (77%) too low, the 5 splittings on the surface 0.29 eV (31%) too low and the 3 recombinations 0.28 eV (22%) too high. In rev-vdW-DF2, 29 differences between them of over 0.2 eV (0.87 on average) were 58% off, and 86% had the right sign. So rev-vdW-DF2 missed our pass mark (0.2 eV and 25%, with differences under 50% off and 85% right in sign). RPBE met it. Trends between faces are barely tested. No measured case had a halogen, a precursor or a large ligand, or was on Mo or a silicide.", "In all 26 whole reactions that were checked against tabulated enthalpies (of metal halides, carbonyls and RuO₄), all four methods put the way from the gaseous precursor to the film too far uphill, by a mean 1.6 to 1.9 eV a molecule (47% to 57% of the mean size). Their spread doesn't show this error, and how it's shared among the steps is unknown.", "A random 162 steps were searched again on PET-MAD alone, about three times as hard and from another seed. In rev-vdW-DF2 its top was over 0.1 eV lower (about 14% of a typical barrier) in 24, and that much higher in 11. Only 10 of the lower ones were converged saddles that lead to the products, and those were at most 0.5 eV lower.", "As a test of the program alone, VASP made r²SCAN+rVV10 single points on the same structures for 1099 steps of smaller fragments without spin. Its barriers differed from our DFT code's by a mean 0.004 eV (0.6% of their mean size), and by at most 0.03."], "outcome": "The top is a saddle that was converged on DFT's forces, with a negative curvature along its mode. DFT relaxations from its two sides gave the structures before and after it. Those could stop at 0.05 eV/Å, so either may be a shelf and no true minimum.", "top_above_the_reactants_eV": {"rev-vdW-DF2": 0.9, "r²SCAN+rVV10": 0.92, "optB88-vdW": 0.86, "RPBE": 0.62, "range": "0.30 eV, 36% of their mean size (0.06 eV without RPBE)"}, "reaction_energy_eV": {"rev-vdW-DF2": 0.25, "r²SCAN+rVV10": 0.19, "optB88-vdW": 0.24, "RPBE": 0.02, "range": "0.23 eV, 131% of their mean size (0.06 eV without RPBE)", "signs": "too near zero to tell"}, "rates": {"about": "By transition-state theory, at kT/h over the highest in free energy of the top and the two sides, with no tunnelling, diffusion or count of equivalent paths. Where two fragments meet, a constant is per site, and is to be multiplied by both coverages. The adsorbate's atoms vibrate harmonically on a rigid slab, with imaginary modes and those under 50 cm⁻¹ raised to that, which understates the entropy of what is loosely bound.", "°C": [200, 300, 400], "forward": {"rev-vdW-DF2_zero_point_change_to_the_top_eV": -0.05, "rev-vdW-DF2_prefactor_over_the_top_at_300_°C_per_s": "2.1e+13", "log10_rate_constant_per_s": {"rev-vdW-DF2": [4.2, 5.8, 7.0], "r²SCAN+rVV10": [4.0, 5.6, 6.8], "optB88-vdW": [4.6, 6.2, 7.3], "RPBE": [7.1, 8.3, 9.0], "range": [3.1, 2.7, 2.2], "range_without_RPBE": [0.6, 0.6, 0.5]}}, "backward": {"rev-vdW-DF2_zero_point_change_to_the_top_eV": -0.01, "rev-vdW-DF2_prefactor_over_the_top_at_300_°C_per_s": "3.6e+12", "log10_rate_constant_per_s": {"rev-vdW-DF2": [5.8, 7.0, 7.8], "r²SCAN+rVV10": [4.9, 6.3, 7.2], "optB88-vdW": [6.1, 7.3, 8.1], "RPBE": [6.3, 7.4, 8.1], "range": [1.4, 1.1, 0.9], "range_without_RPBE": [1.2, 1.0, 0.9]}}}, "in_rev-vdW-DF2": {"apart": {"Ni(CH3N(CH3)CH2CHN(CH3)CH3)*": "Ni to 3 Ni and 4 Si; N to 1 Si (×2)", "Ni*": "Ni to 3 Ni and 4 Si", "CH3N(CH3)CH2CHN(CH3)CH3*": "C to 1 Si; N to 1 Si"}, "along_the_path": {"before": {"eV_against_the_top_on_the_structures_mesh": -0.51, "parting_Ni1–N6_Å": 2.11, "bonded": "Ni to 3 Ni and 4 Si; C to 1 Si; N to 1 Si"}, "top": {"eV_against_the_top_on_the_structures_mesh": 0.0, "parting_Ni1–N6_Å": 3.14, "bonded": "Ni to 3 Ni and 4 Si; C to 1 Si; N to 1 Si"}, "after": {"eV_against_the_top_on_the_structures_mesh": -0.15, "parting_Ni1–N6_Å": 3.49, "bonded": "Ni to 3 Ni and 4 Si; C to 1 Si; N to 1 Si"}}, "at_the_top": {"bonds_to_the_slab_Å": {"Ni1–Si(s)": [2.17, 2.27, 2.27, 2.33], "Ni1–Ni(s)": [2.53, 2.54, 2.57], "C11–Si(s)": [1.98], "N16–Si(s)": [2.09]}, "own_bonds_Å": {"C2–N6": 1.45, "N6–C7": 1.45, "N6–C11": 1.47, "C11–C13": 1.55, "C13–N16": 1.53, "N16–C17": 1.48, "N16–C21": 1.49}, "bader_charge_e": -0.96, "bader_charges_e": {"Ni1": -0.35, "C2": 0.36, "N6": -0.99, "C7": 0.35, "C11": -0.23, "C13": 0.24, "N16": -1.08, "C17": 0.27, "C21": 0.26}, "work_function_eV": {"clean": 4.74, "with_it": 3.38}, "d_band_centre_of_the_bonded_atoms_when_clean_eV": -2.67, "largest_move_of_a_slab_atom_Å": 0.38, "wavenumbers_cm-1": "87i 42 73 92 117 177 192 199 202 212 215 228 235 248 250 278 286 334 364 434 446 465 542 616 730 759 894 917 976 999 1017 1050 1067 1075 1080 1121 1136 1163 1198 1213 1256 1296 1356 1376 1382 1385 1394 1411 1415 1420 1427 1432 1436 1442 1444 1457 1466 2786 2803 2892 2924 2926 2937 2947 2959 2970 3002 3002 3011 3012 3031 3040", "structure_Å": "Ni1 0.00 0.00 0.51; C2 -0.44 -0.80 3.71; H3 -1.00 -0.16 3.02; H4 0.37 -0.19 4.13; H5 -1.10 -1.10 4.55; N6 0.15 -1.91 3.00; C7 1.18 -2.61 3.75; H8 1.89 -1.88 4.15; H9 0.77 -3.20 4.60; H10 1.73 -3.29 3.09; C11 -0.68 -2.80 2.16; H12 -0.22 -3.80 2.25; C13 -2.14 -3.12 2.57; H14 -2.32 -4.15 2.23; H15 -2.20 -3.12 3.67; N16 -3.39 -2.38 2.10; C17 -3.50 -0.99 2.62; H18 -2.73 -0.36 2.15; H19 -3.38 -0.99 3.71; H20 -4.49 -0.59 2.35; C21 -4.54 -3.15 2.66; H22 -5.48 -2.68 2.32; H23 -4.51 -4.18 2.29; H24 -4.49 -3.13 3.76; Si(s) 0.02 -0.03 -1.66; Ni(s) -1.92 -1.11 -0.79; Ni(s) 1.90 -1.20 -0.65; Ni(s) 0.04 2.20 -0.77; Si(s) -0.20 -2.31 0.30; Si(s) -1.92 1.11 0.04; Si(s) 1.96 1.06 0.07; Si(s) -3.72 -2.29 0.04"}}, "run_times": ["a search for a fragment's poses with the learned potential PET-MAD (132 atoms): 1,129 s on 16 vCPUs (AMD EPYC).", "a search for a step's saddles with the learned potential PET-MAD (132 atoms): 2,101 s on 16 vCPUs (AMD EPYC).", "rev-vdW-DF2 search for a saddle and its ends in our DFT code, with the learned potential PET-MAD choosing the steps (132 atoms): 1,070 s on 16 vCPUs (Intel Xeon).", "rev-vdW-DF2 relaxation of a slab in our DFT code (108 atoms): 33 s on 16 vCPUs (AMD EPYC).", "rev-vdW-DF2 single point on a slab in our DFT code, with a search for lower electronic states, 3 runs (108 to 132 atoms): 26 to 510 s each on 16 vCPUs (AMD EPYC, Intel Xeon).", "r²SCAN+rVV10 single point on a slab in our DFT code, with a search for lower electronic states, 2 runs (108 to 132 atoms): 154 to 190 s each on 16 vCPUs (AMD EPYC).", "optB88-vdW single point on a slab in our DFT code, with a search for lower electronic states, 2 runs (108 to 132 atoms): 47 to 116 s each on 16 vCPUs (AMD EPYC, Intel Xeon).", "RPBE single point on a slab in our DFT code, with a search for lower electronic states, 2 runs (108 to 132 atoms): 34 to 118 s each on 16 vCPUs (AMD EPYC, Intel Xeon).", "searches for saddles and their ends with a learned potential, and not DFT (132 atoms): 13 s on one shared H100.", "rev-vdW-DF2 force constants of an adsorbate by finite differences in our DFT code, 4 runs (132 atoms): 656 to 1,557 s each on 16 vCPUs (AMD EPYC, Intel Xeon)."]}